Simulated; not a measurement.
{"material": "amorphous SiO₂/largely crystalline HfO₂ with an oxide layer of 50% Mg and 50% Tm, at 3.6×10¹⁴ cations/cm²", "family": "thinner and thicker dipole layers between amorphous silica and largely crystalline hafnia", "design": {"dopant": "Mg", "codopant": "Tm", "share": 50, "cations": 4}, "added_cations_1e14_per_cm2": {"Mg": 1.81, "Tm": 1.81}, "method": "Learned potentials made this structure. NEP89 quenched the two films, and PET-MAD relaxed them, and then, with every mass set to 25 u, melted the middle of the stack at 5000 K, held it at 3200 K for 4.5 ps, cooled it to 1400 K in 9 ps and then to 100 K, and relaxed it. r²SCAN in our DFT code at 500 eV (PAW, Γ point, dipole correction) then relaxed it for up to 12 steps, towards 0.12 eV/Å. Atoms tagged 0 stayed where the potentials put them, and those tagged 2 moved as one body. The undoped stacks' and crystalline oxides' values were calculated beforehand in our DFT code, with the same PAW files. A threshold shift is the vacuum step of a blank, which is the same stack with a layer of HfO₂, less this stack's. The learned potential is poor for open 4f shells, so it melted Lu in place of Tm, and only the DFT relaxation tells the two apart. There Tm is trivalent, with its 4f electrons held in the core, so their levels are left out of the gap. The blank's layer has as many cations as this one. What HSE06 adds to the blank is taken from a blank with eight. No cell was tested for whether bonds still join the silica to the hafnia.", "check_against_measurements": "At this dose the method failed its check. With La, Al and Y, mean shifts from the blank were 0.165 V off, where predicting no shift gives 0.166, though the three came out in the measured order. From the stack with no layer, which wasn't the check's zero, they were 0.05 V off. The measured values were interpolated or scaled from other doses, and the other elements and quantities are unchecked at this one. Measured with Mg alone, in other stacks: −0.2 V (Ritzenthaler et al., ICICDT 2015) and −0.5 V (Sato et al., VLSI Symposium 2008), both at unknown doses. No measured shift was compared for Tm.", "limits": "There is no silicon channel, gate metal or fixed charge, and the layer was put at the interface by hand. The potentials have no explicit long-range electrostatics. PET-MAD's energies favour large dipoles more than r²SCAN's do, so it probably exaggerates differences between layers. The slab's free faces can set its gap. The melt's height is fixed by an assumed volume for each oxide, which the added thickness mostly repeats.", "note": "This is one small glass. Its step scatters from glass to glass by 0.6 to 1.2 V, depending on the layer, so only the mean of many is a prediction. A state's shares are as our DFT code divides it among the atoms, and another division would give other shares.", "caution": "Some of these results are doubtful; see the notes after them.", "zero_of_the_shifts": "The blank only adds HfO₂ to HfO₂, which should shift nothing, yet its vacuum step lies 0.21 ± 0.05 V from that of the stack with no layer, for an unknown cause. So the zero of these shifts is unsure by about that much, and those from the blank were mostly more negative than the measured ones.", "threshold_shift_of_all_cells_V": {"mean": -0.26, "standard_error": 0.084, "cells": 127, "mean_from_the_stack_with_no_layer": -0.047}, "r2SCAN": {"vacuum_step_hafnia_less_silica_eV": -1.405, "slab_gap_eV": 3.998, "highest_filled_state_shares": {"Si": 0.0, "O": 0.94, "Hf": 0.05, "Mg": 0.0, "Tm": 0.01}, "lowest_empty_state_shares": {"Si": 0.0, "O": 0.39, "Hf": 0.6, "Mg": 0.0, "Tm": 0.0}, "threshold_shift_V": -0.154, "largest_force_left_eV_per_angstrom": 0.099, "dopants": {"Mg": {"effective_coordination_number": 4.43, "oxygen_bond_angstrom": 2.008, "share_of_its_oxygens_on_Si": 0.33, "share_of_its_oxygens_on_Hf": 0.67}, "Tm": {"effective_coordination_number": 5.09, "oxygen_bond_angstrom": 2.206, "share_of_its_oxygens_on_Si": 0.45, "share_of_its_oxygens_on_Hf": 0.73}}, "Si_O_Si_bridges": 43, "oxygens_on_one_Si": 10, "O_O_bonds": 0}, "structure_from_the_learned_potentials": {"cell_angstrom": [10.5, 10.5, 28.0], "elements": "Si O Si O Si O Si Si O O O Si O Si O O O Si O O O O Si O Si O O O O Si O O O O O O Si Si Si Si Si O O O O O Si O O O O O O O O O Si O O O Si Si O O O Si O Si O O Si Si O O Hf Hf O O Hf O Hf O O O O Hf Hf O Hf O Hf O O Hf O O O O O Hf O Hf O O O O Hf O O O O Hf O O Hf O O Hf Hf O O Hf O Hf Hf O Hf O O O Hf O O O Hf O O O O O O Hf Hf O Mg O O Mg O O Tm O Tm", "tags": "010100001111110111111101100110010010111010000111100000100001010011010010121221122121122112221112211121211111221211112211122212121221221222121222111111111", "positions_angstrom": [[3.743, 9.258, 7.502], [5.4, 3.602, 11.028], [0.996, 9.025, 6.66], [4.015, 1.321, 11.059], [5.669, 6.847, 7.668], [3.729, 0.395, 7.715], [1.188, 6.043, 6.341], [9.689, 3.949, 6.11], [9.644, 1.806, 12.86], [7.151, 7.276, 13.575], [0.729, 2.218, 14.816], [8.601, 0.304, 9.232], [1.274, 8.176, 10.811], [1.564, 4.411, 11.229], [6.398, 7.084, 9.093], [1.307, 7.943, 13.661], [2.374, 5.685, 11.881], [8.087, 6.489, 12.511], [0.385, 4.729, 10.157], [8.352, 9.082, 9.06], [9.503, 6.355, 13.313], [0.757, 3.788, 12.489], [3.985, 4.706, 6.462], [3.106, 4.148, 13.953], [2.641, 0.56, 11.477], [5.349, 4.508, 5.536], [6.988, 3.467, 7.37], [8.786, 0.473, 10.809], [2.726, 9.68, 12.346], [10.188, 5.199, 8.775], [9.614, 4.097, 7.737], [1.796, 1.526, 12.429], [8.946, 6.193, 9.06], [3.477, 3.138, 6.701], [6.728, 3.209, 16.849], [4.702, 2.614, 8.782], [5.988, 4.215, 12.387], [9.21, 0.3, 12.375], [4.197, 2.774, 10.324], [4.295, 1.884, 7.398], [9.799, 6.381, 14.938], [2.595, 9.152, 6.353], [4.532, 5.652, 7.713], [8.241, 4.316, 5.404], [0.747, 9.041, 8.271], [2.743, 3.524, 10.487], [3.305, 5.514, 13.197], [8.111, 7.364, 11.151], [0.004, 9.82, 12.397], [8.18, 1.117, 6.366], [0.695, 7.567, 5.994], [9.844, 1.242, 8.375], [0.072, 10.287, 6.172], [0.232, 5.026, 5.523], [1.894, 0.106, 10.094], [2.716, 5.594, 5.937], [6.854, 4.629, 6.219], [5.634, 1.477, 6.586], [7.288, 1.22, 8.777], [0.722, 5.888, 15.582], [9.772, 1.103, 6.724], [0.652, 2.344, 13.215], [5.046, 8.304, 7.165], [3.22, 8.6, 8.895], [6.715, 6.742, 16.926], [7.982, 7.48, 9.522], [6.85, 6.189, 6.728], [1.772, 9.067, 9.538], [0.929, 5.877, 7.952], [10.278, 2.436, 5.926], [1.283, 8.828, 12.344], [7.044, 1.832, 7.281], [6.819, 1.37, 18.809], [2.97, 3.128, 20.583], [2.262, 8.359, 15.438], [1.722, 6.62, 22.169], [5.825, 4.874, 22.593], [9.488, 4.991, 18.55], [2.922, 10.142, 18.415], [0.575, 4.871, 22.596], [1.722, 3.122, 22.169], [4.071, 3.494, 16.797], [8.22, 3.122, 20.584], [1.091, 0.008, 18.036], [9.15, 10.319, 16.723], [9.634, 8.37, 21.065], [6.972, 3.122, 22.17], [6.959, 4.882, 18.802], [2.932, 3.23, 18.365], [0.578, 8.371, 22.59], [4.384, 8.374, 21.065], [5.499, 10.124, 20.78], [5.89, 4.903, 15.277], [5.588, 4.885, 17.338], [1.669, 7.795, 17.33], [0.577, 1.373, 22.592], [8.219, 6.625, 20.583], [9.36, 1.384, 18.951], [8.093, 10.307, 13.4], [7.998, 6.723, 18.534], [3.018, 4.876, 22.542], [0.103, 4.423, 16.968], [0.248, 6.619, 20.78], [5.654, 8.519, 15.222], [4.01, 8.384, 18.94], [3.65, 9.489, 16.621], [7.926, 10.273, 18.48], [3.516, 6.846, 14.164], [0.25, 3.123, 20.779], [2.968, 10.122, 20.582], [6.683, 9.971, 16.883], [9.635, 4.87, 21.066], [9.405, 8.258, 18.817], [4.172, 4.907, 18.949], [0.228, 1.116, 16.512], [6.813, 8.394, 18.872], [8.269, 1.376, 22.541], [1.721, 10.121, 22.167], [2.876, 6.589, 18.41], [1.696, 5.004, 18.195], [1.257, 2.698, 17.404], [9.635, 1.373, 21.066], [5.826, 1.372, 22.595], [6.97, 6.623, 22.168], [7.971, 2.907, 18.469], [3.019, 8.372, 22.54], [5.456, 8.455, 17.282], [3.018, 1.374, 22.535], [9.265, 2.772, 16.665], [8.266, 4.874, 22.538], [4.384, 4.874, 21.066], [4.198, 6.612, 16.877], [8.27, 8.373, 22.542], [8.218, 10.124, 20.584], [5.518, 6.709, 14.576], [5.498, 3.123, 20.781], [2.969, 6.623, 20.583], [5.827, 8.375, 22.592], [3.749, 1.389, 18.832], [0.246, 10.122, 20.78], [6.084, 3.099, 13.562], [4.386, 1.372, 21.064], [6.972, 10.123, 22.171], [5.498, 6.625, 20.778], [4.53, 3.382, 14.905], [9.349, 7.769, 15.674], [8.922, 5.127, 15.583], [10.439, 8.804, 17.213], [1.06, 9.87, 15.58], [7.451, 4.97, 12.296], [7.73, 3.481, 15.083], [4.976, 5.511, 12.749], [7.78, 9.224, 15.116]]}, "structure_after_r2SCAN": {"cell_angstrom": [10.5, 10.5, 28.0], "elements": "Si O Si O Si O Si Si O O O Si O Si O O O Si O O O O Si O Si O O O O Si O O O O O O Si Si Si Si Si O O O O O Si O O O O O O O O O Si O O O Si Si O O O Si O Si O O Si Si O O Hf Hf O O Hf O Hf O O O O Hf Hf O Hf O Hf O O Hf O O O O O Hf O Hf O O O O Hf O O O O Hf O O Hf O O Hf Hf O O Hf O Hf Hf O Hf O O O Hf O O O Hf O O O O O O Hf Hf O Mg O O Mg O O Tm O Tm", "tags": "010100001111110111111101100110010010111010000111100000100001010011010010121221122121122112221112211121211111221211112211122212121221221222121222111111111", "positions_angstrom": [[3.743, 9.258, 7.502], [5.386, 3.682, 10.849], [0.996, 9.025, 6.66], [4.04, 1.334, 11.101], [5.669, 6.847, 7.668], [3.729, 0.395, 7.715], [1.188, 6.043, 6.341], [9.689, 3.949, 6.11], [9.72, 1.839, 12.979], [7.35, 7.163, 13.497], [0.885, 2.545, 14.827], [8.613, 0.33, 9.223], [1.253, 8.186, 10.767], [1.599, 4.413, 11.139], [6.398, 7.084, 9.093], [1.276, 7.89, 13.556], [2.461, 5.709, 11.654], [8.214, 6.444, 12.34], [0.372, 4.694, 10.127], [8.355, 9.123, 9.031], [9.69, 6.299, 12.987], [0.802, 3.836, 12.421], [3.985, 4.706, 6.462], [3.313, 4.118, 13.591], [2.665, 0.568, 11.513], [5.349, 4.508, 5.536], [6.988, 3.467, 7.37], [8.858, 0.594, 10.78], [2.711, 9.667, 12.384], [10.188, 5.199, 8.775], [9.614, 4.097, 7.737], [1.832, 1.525, 12.485], [8.946, 6.193, 9.06], [3.477, 3.138, 6.701], [6.876, 3.09, 16.494], [4.702, 2.614, 8.782], [6.098, 4.24, 12.162], [9.247, 0.381, 12.34], [4.184, 2.764, 10.302], [4.295, 1.884, 7.398], [10.014, 6.221, 14.608], [2.595, 9.152, 6.353], [4.532, 5.652, 7.713], [8.241, 4.316, 5.404], [0.747, 9.041, 8.271], [2.702, 3.447, 10.404], [3.445, 5.542, 12.931], [8.138, 7.451, 11.084], [-0.009, 9.844, 12.351], [8.18, 1.117, 6.366], [0.695, 7.567, 5.994], [9.844, 1.242, 8.375], [0.072, 10.287, 6.172], [0.232, 5.026, 5.523], [1.924, 0.109, 10.125], [2.716, 5.594, 5.937], [6.854, 4.629, 6.219], [5.634, 1.477, 6.586], [7.288, 1.22, 8.777], [0.922, 5.632, 15.156], [9.772, 1.103, 6.724], [0.747, 2.451, 13.231], [5.046, 8.304, 7.165], [3.22, 8.6, 8.895], [6.914, 6.706, 16.494], [7.99, 7.51, 9.473], [6.85, 6.189, 6.728], [1.781, 9.085, 9.525], [0.929, 5.877, 7.952], [10.278, 2.436, 5.926], [1.24, 8.823, 12.283], [7.044, 1.832, 7.281], [7.047, 1.282, 18.473], [3.174, 3.049, 20.175], [2.558, 8.593, 15.021], [1.925, 6.541, 21.762], [6.029, 4.795, 22.186], [9.686, 4.875, 18.092], [3.108, 10.106, 18.07], [0.779, 4.792, 22.188], [1.926, 3.043, 21.762], [4.235, 3.4, 16.426], [8.424, 3.042, 20.176], [1.243, -0.235, 17.752], [9.336, 10.103, 16.371], [9.837, 8.291, 20.658], [7.176, 3.044, 21.762], [7.155, 4.821, 18.404], [3.122, 3.168, 18.011], [0.781, 8.292, 22.182], [4.588, 8.295, 20.657], [5.703, 10.045, 20.372], [6.077, 4.788, 14.918], [5.783, 4.772, 16.956], [1.954, 7.744, 16.757], [0.781, 1.294, 22.185], [8.423, 6.546, 20.175], [9.605, 1.261, 18.495], [8.072, 10.393, 13.287], [8.245, 6.608, 18.089], [3.222, 4.797, 22.134], [0.338, 4.202, 16.478], [0.451, 6.54, 20.372], [5.733, 8.512, 14.884], [4.174, 8.312, 18.532], [3.902, 9.586, 16.3], [8.116, 10.166, 18.104], [3.61, 6.874, 13.884], [0.454, 3.044, 20.371], [3.172, 10.043, 20.174], [6.848, 9.93, 16.534], [9.838, 4.791, 20.659], [9.632, 8.138, 18.453], [4.36, 4.861, 18.548], [0.323, 1.008, 16.4], [7.029, 8.292, 18.482], [8.473, 1.297, 22.133], [1.924, 10.042, 21.759], [3.063, 6.506, 17.946], [1.911, 4.932, 17.682], [1.402, 2.52, 17.297], [9.838, 1.294, 20.658], [6.03, 1.293, 22.187], [7.174, 6.544, 21.761], [8.151, 2.837, 18.074], [3.223, 8.294, 22.132], [5.64, 8.421, 16.952], [3.222, 1.295, 22.127], [9.363, 2.609, 16.335], [8.47, 4.795, 22.13], [4.588, 4.795, 20.658], [4.452, 6.522, 16.472], [8.473, 8.294, 22.134], [8.422, 10.045, 20.176], [5.61, 6.647, 14.4], [5.702, 3.044, 20.373], [3.173, 6.544, 20.175], [6.031, 8.296, 22.184], [3.961, 1.334, 18.466], [0.449, 10.042, 20.372], [6.215, 3.018, 13.217], [4.59, 1.294, 20.656], [7.176, 10.044, 21.763], [5.702, 6.546, 20.37], [4.687, 3.263, 14.553], [9.557, 7.552, 15.444], [9.099, 4.943, 15.163], [10.659, 8.623, 16.834], [1.321, 10.076, 15.212], [7.577, 4.947, 12.035], [7.908, 3.285, 14.694], [5.132, 5.575, 12.52], [7.93, 9.037, 14.838]]}, "notes_on_the_results": {"known_limit": "Where our DFT code holds a lanthanide's 4f shell in the core, it uses pslibrary's PAW files with an added f projector. That projector was set by agreement with VASP, so a repeat in VASP isn't wholly independent. "}, "run_times": ["melt and quench of 2 cells with the learned potential PET-MAD, 64 runs (153 atoms): 1,889 to 3,567 s each on 4 vCPUs (AMD EPYC, Intel Xeon).", "r²SCAN relaxation in our DFT code, 128 runs (153 atoms): 100 to 646 s each on 16 vCPUs (AMD EPYC, Intel Xeon).", "HSE06 single point in our DFT code, 4 runs (153 atoms): 414 to 759 s each on 16 vCPUs (AMD EPYC)."]}